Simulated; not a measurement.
{"formula": "MgRuAs", "space_group": "Pnma", "property": "Bader charges", "method": {"name": "r²SCAN, with Bader's analysis of the density", "program": "our DFT code", "known_error": "In our tests on over 100 crystals, our DFT code's and VASP's mean charges of an element differed by 0.01 e in the median, and by about 0.3 e at most, in perchlorates, where our DFT code's match a calculation with all the electrons."}, "notes": ["A Bader charge is not an oxidation state: in a salt it's usually smaller, and in an alloy it also counts how the atoms share the space.", "Our own script averages the atoms' charges, and gives any maximum of the density on a bond between two like atoms of a non-metal or metalloid to those atoms.", "Electrons between the atoms, as in an electride, count as an atom's unless the density has a maximum there."], "structure": {"cell": {"a": 6.636, "b": 4.058, "c": 7.176}, "sites": [["Mg", "4c", 0.0157, 0.25, 0.1665], ["Ru", "4c", 0.1516, 0.25, 0.5424], ["As", "4c", 0.2904, 0.25, 0.8638]], "relaxed_in": "r²SCAN", "starting_structure": "a calculated one from the Alexandria database"}, "values": {"mean_charges_e": {"Mg": 1.63, "Ru": -0.75, "As": -0.87}, "mean_basin_volumes_Å3": {"Mg": 5.9, "Ru": 21.0, "As": 21.4}}, "ground_state": {"method": "r²SCAN", "program": "our DFT code", "energy_above_hull_meV_per_atom": 56, "magnetic_order": "none"}, "run_times": {"this_property": ["Our DFT code, r²SCAN single point with Bader charges (12 atoms, 450 k-points): 50 s on 4 vCPUs (AMD EPYC)."]}}